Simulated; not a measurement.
{"formula": "CrGeIrO6", "space_group": "P4_2nm", "property": "a calculation that gave no result", "of": {"calculation": "a fit to the energies of spin orders", "settings": {"transition": "Curie"}}, "method": {"name": "a fit to the energies of spin orders, for the crystal as relaxed in r²SCAN+U (U = 1 eV on Cr)", "program": "The DFT code for the ground state"}, "notes": ["The remaining notes are on the crystal's structure and ground state.", "The ground state's two gaps alone don't show whether spin–orbit coupling has inverted the bands.", "The magnetic orders were compared without spin–orbit coupling, which is strong on Ir, and can change which is lowest.", "r²SCAN+U can choose the wrong magnetic order, or give one to a crystal that really has none."], "caution": "Some of these results are doubtful; see the notes after them.", "structure": {"cell": {"a": 4.46, "c": 9.004}, "sites": [["Cr", "2a", 0, 0, 0], ["Ge", "2a", 0, 0, 0.3317], ["Ir", "2a", 0, 0, 0.6654], ["O", "4c", 0.192, 0.192, 0.4948], ["O", "4c", 0.192, 0.192, 0.1698], ["O", "4c", 0.1992, 0.1992, 0.8352]], "relaxed_in": "r²SCAN+U (U = 1 eV on Cr)", "starting_structure": "a calculated one from the Alexandria database"}, "ground_state": {"method": "r²SCAN+U", "program": "dft", "energy_above_hull_meV_per_atom": 18, "magnetic_order": "ferrimagnetic"}, "notes_on_the_results": {"notes": ["Those differ slightly, which adds to the error of any difference between the runs, and can by itself fail a check.", "The calculation in r²SCAN+U (U = 1 eV on Cr) gave no ordering temperature. The couplings were to be fitted to the energies of collinear orders. 12 runs were made, in cells of up to 36 atoms, of which 6 are left out, for moments that changed their sizes or directions. The k-meshes have 75 to 100 points. That leaves too few to fix the couplings, so there are no values. Spins that turn over or change size with their order don't follow a Heisenberg model.", "The remaining notes are on the crystal's structure and ground state.", "The crystal has moments on Ir, which has no U, and in our tests on such compounds so narrow a gap in r²SCAN+U was typically a seventh of HSE06's."]}, "run_times": {"this_calculation": ["r²SCAN+U single point, 3 runs (18 atoms, 100 k-points, spin-polarised): 21 to 33 s each on 4 vCPUs (AMD EPYC), summing to 85 s.", "r²SCAN+U single point, 6 runs (36 atoms, 75 k-points, spin-polarised): 16 to 36 s each on 16 vCPUs (AMD EPYC), summing to 2.1 min.", "r²SCAN+U single point, 2 runs (36 atoms, 75 k-points, spin-polarised): 53 to 54 s each on 16 vCPUs (AMD EPYC).", "r²SCAN+U single point (18 atoms, 100 k-points, spin-polarised): 42 s on 4 vCPUs (AMD EPYC).", "Together these used 71 vCPU-minutes."]}}